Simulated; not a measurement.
{"formula": "MnCuSb", "space_group": "F-43m", "property": "surface energy and work function", "of": {"face": "(1 1 1)", "terminations": ["Mn, with Cu at 0.88 Å beneath it as cut", "Sb, with Cu at 0.88 Å beneath it as cut"]}, "method": {"name": "r²SCAN on a slab", "program": "our DFT code", "known_error": "In our r²SCAN tests on four faces of Fe and Ni, work functions were 0.25 to 1.0 eV too low, and Fe's mean surface energy matched measurement; other magnets' are untested."}, "notes": ["The slab was started in the crystal's magnetic order, and no other was tried at the face.", "The surface stress is rough: in our test on one face of a metal, it went from 0.8 to 1.9 N/m with the mesh and the thickness.", "The moments are sizes, for each element's outermost atoms, however deep those lie. Each is within a sphere whose radius is about 0.4 of its atom's shortest bond, so a change in that bond at the face changes the value by that alone.", "The cut breaks 18.7 Mn–Sb (3.04 Å), 6.2 Cu–Sb (2.64 Å) and 6.2 Mn–Cu (2.64 Å) bonds per nm², for the two new faces together.", "The slab's two sides differ, so its energy and stress are their means, and any pair of numbers is in the order of the terminations.", "The slab is bare and stoichiometric. A learned potential (PET-OMat) chose its cut and starting positions, from which r²SCAN relaxed it, with its middle held. A reconstruction may have been missed, and no other thickness was tried.", "The values leave out spin–orbit coupling.", "The remaining notes are on the crystal's structure and ground state.", "r²SCAN can give a metal moments that are too large, or that the real one lacks, and can choose the wrong order.", "r²SCAN's large moments on Mn made several metals' volumes over 5% too large in our tests."], "structure": {"cell": {"a": 6.086}, "sites": [["Mn", "4a", 0, 0, 0], ["Cu", "4c", 0.25, 0.25, 0.25], ["Sb", "4b", 0.5, 0.5, 0.5]], "relaxed_in": "r²SCAN", "starting_structure": "a calculated one from the Materials Project", "slab": {"atoms": 18, "thickness_A": 10.5, "surface_cell": {"a": 4.3, "b": 7.45, "gamma": 90.0}}}, "values": {"mean_surface_energy_J_per_m2": 1.04, "work_function_eV": [3.82, 5.11], "mean_tensile_surface_stress_averaged_over_directions_N_per_m": 1.2, "outer_atoms_move_out_from_slab_middle_A": [{"Mn": -0.12}, {"Sb": -0.04}], "moment_within_spheres_of_topmost_atoms_μB": [{"Mn": 4.24}, {"Mn": 4.11}], "their_moment_within_spheres_in_the_crystal_μB": [{"Mn": 4.2}, {"Mn": 4.2}]}, "ground_state": {"method": "r²SCAN", "program": "our DFT code", "energy_above_hull_meV_per_atom": 28, "magnetic_order": "antiferromagnetic"}, "repeats": [{"of": "a slab", "report": ["VASP repeated this slab, with its atoms where our DFT code left them. Its figures, with our DFT code's in brackets, are: surface energy 1.04 J/m² (1.04 J/m²); surface stress 1.2 N/m (1.2 N/m); work function 3.82 and 5.11 eV (3.82 and 5.11 eV).", "Its runs were for 2 slabs together."]}], "run_times": {"this_property": ["The learned potential PET-OMat, first guess at the structure, which DFT may not use (6 atoms): 10 s on 4 vCPUs (AMD EPYC).", "The learned potential PET-OMat, screening and relaxations of candidate slabs, 3 runs (at most 96 atoms): from 31 s (1 face) to 2.2 min (7 faces) on 16 vCPUs (AMD EPYC), summing to 3.2 min.", "Our DFT code, r²SCAN relaxation in a fixed cell, 4 runs (spin-polarised, cell with vacuum): from 77 s (18 atoms, 54 k-points, 4 steps) to 7.4 min (36 atoms, 25 k-points, 4 steps) on 16 vCPUs (Intel Xeon), summing to 14 min.", "Our DFT code, r²SCAN single point, 8 runs (spin-polarised): from 32 s (18 atoms, 117 k-points, cell with vacuum) to 2.8 min (18 atoms, 104 k-points, cell with vacuum) on 16 vCPUs, summing to 9.7 min.", "Together these used 7.2 vCPU-hours.", "These runs were for 4 cuts of its faces together."]}}